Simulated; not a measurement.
{"material": "amorphous SiO₂/largely crystalline HfO₂ with an oxide layer of 50% Al and 50% Ti, at 3.6×10¹⁴ cations/cm²", "family": "thinner and thicker dipole layers between amorphous silica and largely crystalline hafnia", "design": {"dopant": "Al", "codopant": "Ti", "share": 50, "cations": 4}, "added_cations_1e14_per_cm2": {"Al": 1.81, "Ti": 1.81}, "method": "Learned potentials made this structure. NEP89 quenched the two films, and PET-MAD relaxed them, and then, with every mass set to 25 u, melted the middle of the stack at 5000 K, held it at 3200 K for 4.5 ps, cooled it to 1400 K in 9 ps and then to 100 K, and relaxed it. r²SCAN at 500 eV (PAW, Γ point, dipole correction) then relaxed it for up to 12 steps, towards 0.12 eV/Å. Atoms tagged 0 stayed where the potentials put them, and those tagged 2 moved as one body. The undoped stacks' and crystalline oxides' values were calculated beforehand in the DFT code, with the same PAW files. A threshold shift is the vacuum step of a blank, which is the same stack with a layer of HfO₂, less this stack's. The blank's layer has as many cations as this one. What HSE06 adds to the blank is taken from a blank with eight. No cell was tested for whether bonds still join the silica to the hafnia.", "check_against_measurements": "At this dose the method failed its check. With La, Al and Y, mean shifts from the blank were 0.165 V off, where predicting no shift gives 0.166, though the three came out in the measured order. From the stack with no layer, which wasn't the check's zero, they were 0.05 V off. The measured values were interpolated or scaled from other doses, and the other elements and quantities are unchecked at this one. Measured with Al alone, in other stacks: +40 mV for each 10¹⁴/cm² (Suarez-Segovia et al., IEEE Electron Device Letters), and +0.12 V for 0.56 nm of its oxide (Zheng et al., IEEE Transactions on Electron Devices, 2022). Measured with Ti alone, in other stacks: about +0.25 V for 1 nm of its oxide (Maeng et al., Applied Physics Letters 96, 082905, 2010).", "limits": "There is no silicon channel, gate metal or fixed charge, and the layer was put at the interface by hand. The potentials have no explicit long-range electrostatics. PET-MAD's energies favour large dipoles more than r²SCAN's do, so it probably exaggerates differences between layers. The slab's free faces can set its gap. The melt's height is fixed by an assumed volume for each oxide, which the added thickness mostly repeats.", "note": "This is one small glass. Its step scatters from glass to glass by 0.6 to 1.2 V, depending on the layer, so only the mean of many is a prediction. A state's shares are as the DFT code divides it among the atoms, and another division would give other shares.", "zero_of_the_shifts": "The blank only adds HfO₂ to HfO₂, which should shift nothing, yet its vacuum step lies 0.21 ± 0.05 V from that of the stack with no layer, for an unknown cause. So the zero of these shifts is unsure by about that much, and those from the blank were mostly more negative than the measured ones.", "threshold_shift_of_all_cells_V": {"mean": 0.027, "standard_error": 0.071, "cells": 127, "mean_from_the_stack_with_no_layer": 0.244}, "r2SCAN": {"vacuum_step_hafnia_less_silica_eV": -1.164, "slab_gap_eV": 3.194, "highest_filled_state_shares": {"O": 0.94, "Si": 0.0, "Hf": 0.05, "Al": 0.0, "Ti": 0.0}, "lowest_empty_state_shares": {"O": 0.19, "Si": 0.01, "Hf": 0.02, "Al": 0.0, "Ti": 0.78}, "threshold_shift_V": -0.058, "largest_force_left_eV_per_angstrom": 0.096, "dopants": {"Al": {"effective_coordination_number": 3.93, "oxygen_bond_angstrom": 1.74, "share_of_its_oxygens_on_Si": 0.86, "share_of_its_oxygens_on_Hf": 0.14}, "Ti": {"effective_coordination_number": 4.56, "oxygen_bond_angstrom": 1.91, "share_of_its_oxygens_on_Si": 0.44, "share_of_its_oxygens_on_Hf": 0.67}}, "Si_O_Si_bridges": 39, "oxygens_on_one_Si": 17, "O_O_bonds": 0}, "structure_from_the_learned_potentials": {"cell_angstrom": [10.5, 10.5, 28.0], "elements": "O O Si O Si O Si O O O O Si O Si O O Si O O O O O O Si O O O O Si O O O Si Si Si O O Si O O Si O Si O O Si Si O O Si O Si Si O Si Si O O O O O O O O O O O Si O O Si Si Hf O O Hf O Hf Hf O O O O O O Hf O Hf O O O O O Hf Hf O Hf Hf O O Hf Hf O O Hf Hf Hf O O Hf O Hf O O O O O O Hf Hf O O O Hf O Hf O O O O O O O O O O O O Hf O O O Hf Hf O Al O Ti Ti O O O O O Al", "tags": "11100011000100101010111111001111011110100100110001010000101110011011010122222211221222221121222212211121121121211122221212121121112111112112112111111111111", "positions_angstrom": [[7.035, 4.167, 12.868], [3.388, 5.597, 10.187], [0.956, 7.488, 13.228], [10.055, 2.446, 9.214], [4.059, 4.326, 6.264], [10.076, 6.903, 8.056], [6.164, 9.602, 15.713], [6.827, 0.814, 12.303], [9.13, 8.247, 6.177], [6.52, 6.773, 8.019], [8.006, 0.011, 6.109], [4.578, 9.298, 10.779], [5.602, 4.932, 6.198], [1.937, 6.441, 5.956], [1.247, 7.428, 9.967], [5.473, 0.71, 6.847], [6.594, 5.542, 12.113], [7.048, 4.171, 8.251], [7.902, 6.513, 12.229], [9.766, 10.467, 7.962], [8.89, 0.516, 10.493], [5.613, 8.255, 10.154], [3.33, 9.417, 9.721], [3.126, 0.511, 9.554], [4.678, 3.392, 9.586], [10.304, 3.735, 13.782], [3.003, 5.303, 5.418], [2.064, 6.485, 7.581], [8.368, 0.261, 12.024], [6.429, 5.196, 10.529], [1.953, 3.487, 9.59], [5.268, 6.202, 12.684], [3.913, 1.186, 6.691], [8.665, 7.777, 11.593], [6.248, 3.852, 9.664], [4.739, 0.569, 10.555], [0.967, 5.075, 11.684], [9.46, 9.825, 6.472], [6.685, 2.564, 10.564], [7.665, 1.368, 8.304], [1.809, 9.397, 6.214], [8.168, 7.795, 9.996], [6.841, 5.403, 7.196], [6.835, 9.361, 8.223], [8.158, 9.18, 12.194], [1.061, 4.669, 13.224], [6.793, 7.977, 9.078], [0.389, 10.054, 5.688], [3.007, 0.001, 5.981], [5.71, 1.692, 11.532], [3.948, 2.685, 5.972], [3.341, 4.28, 9.304], [1.074, 7.456, 8.417], [0.328, 6.162, 5.651], [9.141, 1.09, 8.978], [9.542, 6.713, 6.529], [4.412, 5.466, 18.905], [3.537, 4.511, 7.745], [0.714, 1.841, 15.415], [4.546, 2.358, 12.437], [0.822, 6.076, 14.054], [3.166, 1.264, 8.136], [1.465, 8.93, 7.776], [0.529, 2.462, 11.755], [2.424, 7.19, 12.417], [2.218, 7.992, 5.452], [9.444, 0.831, 13.121], [3.382, 2.429, 13.629], [8.254, 5.712, 6.416], [1.771, 1.001, 10.207], [6.946, 0.243, 7.353], [0.907, 2.425, 10.207], [9.69, 8.889, 22.144], [2.686, 2.392, 20.576], [7.935, 4.796, 22.571], [7.939, 0.982, 21.056], [9.684, 2.394, 20.573], [4.437, 0.982, 21.059], [4.235, 6.941, 17.17], [4.537, 0.426, 18.757], [2.686, 7.64, 20.559], [0.938, 10.034, 22.576], [7.44, 8.86, 15.115], [7.941, 10.038, 22.577], [9.688, 5.112, 20.757], [6.189, 8.891, 22.148], [6.187, 10.366, 20.767], [0.94, 6.227, 21.039], [2.419, 3.779, 13.523], [5.825, 2.859, 17.573], [4.435, 10.037, 22.582], [6.444, 0.338, 16.816], [9.693, 7.64, 20.556], [2.688, 3.645, 22.157], [6.187, 3.648, 22.152], [7.936, 2.352, 22.528], [2.483, 4.493, 18.406], [9.686, 3.646, 22.155], [9.689, 10.366, 20.761], [9.657, 0.861, 17.251], [6.12, 9.5, 18.69], [8.353, 4.186, 14.302], [4.439, 2.35, 22.533], [8.042, 8.701, 18.066], [6.334, 4.618, 18.53], [0.938, 0.981, 21.055], [7.856, 1.896, 17.295], [1.086, 0.749, 18.91], [0.938, 7.591, 22.515], [9.693, 5.076, 18.398], [0.938, 4.79, 22.573], [2.876, 9.344, 15.196], [2.603, 0.284, 16.762], [0.753, 8.774, 18.526], [6.188, 5.113, 20.751], [7.941, 7.598, 22.51], [6.183, 2.393, 20.572], [2.69, 5.11, 20.759], [2.566, 9.557, 18.535], [7.939, 6.231, 21.037], [2.318, 1.172, 13.467], [4.439, 4.794, 22.573], [7.858, 5.931, 19.006], [2.688, 8.888, 22.147], [2.726, 8.317, 16.878], [7.734, 7.186, 16.445], [0.934, 2.347, 22.529], [2.892, 2.653, 17.624], [8.203, 3.582, 18.284], [4.37, 8.985, 12.309], [6.19, 7.643, 20.558], [3.966, 7.662, 14.817], [0.999, 5.764, 18.998], [7.775, 0.58, 19.024], [7.928, 5.92, 14.951], [9.464, 6.345, 16.986], [4.442, 7.597, 22.51], [4.781, 10.231, 15.132], [4.4, 1.583, 16.834], [2.688, 10.365, 20.763], [1.273, 8.77, 14.142], [4.358, 8.35, 18.777], [4.438, 6.229, 21.038], [9.642, 9.852, 18.613], [2.916, 5.499, 16.847], [1.999, 6.251, 10.94], [0.542, 3.528, 17.789], [0.468, 1.795, 13.526], [1.031, 1.815, 17.201], [5.776, 8.436, 16.833], [6.132, 5.924, 17.006], [10.222, 7.687, 12.164], [7.973, 2.744, 15.522], [4.128, 2.398, 15.049], [4.132, 7.4, 13.095]]}, "structure_after_r2SCAN": {"cell_angstrom": [10.5, 10.5, 28.0], "elements": "O O Si O Si O Si O O O O Si O Si O O Si O O O O O O Si O O O O Si O O O Si Si Si O O Si O O Si O Si O O Si Si O O Si O Si Si O Si Si O O O O O O O O O O O Si O O Si Si Hf O O Hf O Hf Hf O O O O O O Hf O Hf O O O O O Hf Hf O Hf Hf O O Hf Hf O O Hf Hf Hf O O Hf O Hf O O O O O O Hf Hf O O O Hf O Hf O O O O O O O O O O O O Hf O O O Hf Hf O Al O Ti Ti O O O O O Al", "tags": "11100011000100101010111111001111011110100100110001010000101110011011010122222211221222221121222212211121121121211122221212121121112111112112112111111111111", "positions_angstrom": [[6.692, 4.306, 12.879], [3.317, 5.583, 10.198], [0.808, 7.55, 13.188], [10.055, 2.446, 9.214], [4.059, 4.326, 6.264], [10.076, 6.903, 8.056], [5.793, 10.032, 15.566], [6.66, 0.804, 12.248], [9.13, 8.247, 6.177], [6.52, 6.773, 8.019], [8.006, 0.011, 6.109], [4.538, 9.311, 10.722], [5.602, 4.932, 6.198], [1.937, 6.441, 5.956], [1.253, 7.481, 9.961], [5.473, 0.71, 6.847], [6.358, 5.666, 12.059], [7.048, 4.171, 8.251], [7.756, 6.527, 12.211], [9.766, 10.467, 7.962], [8.817, 0.523, 10.486], [5.623, 8.284, 10.166], [3.332, 9.413, 9.627], [3.101, 0.507, 9.537], [4.644, 3.389, 9.572], [9.978, 3.873, 13.582], [3.003, 5.303, 5.418], [2.064, 6.485, 7.581], [8.212, 0.28, 11.989], [6.28, 5.272, 10.477], [1.944, 3.458, 9.578], [5.07, 6.407, 12.608], [3.913, 1.186, 6.691], [8.552, 7.791, 11.579], [6.203, 3.886, 9.658], [4.665, 0.604, 10.497], [0.819, 5.131, 11.582], [9.46, 9.825, 6.472], [6.614, 2.629, 10.616], [7.665, 1.368, 8.304], [1.809, 9.397, 6.214], [8.151, 7.778, 9.975], [6.841, 5.403, 7.196], [6.835, 9.361, 8.223], [8.03, 9.194, 12.17], [0.814, 4.725, 13.119], [6.793, 7.977, 9.078], [0.389, 10.054, 5.688], [3.007, 0.001, 5.981], [5.567, 1.742, 11.513], [3.948, 2.685, 5.972], [3.306, 4.279, 9.3], [1.074, 7.456, 8.417], [0.328, 6.162, 5.651], [9.141, 1.09, 8.978], [9.542, 6.713, 6.529], [3.914, 5.933, 18.768], [3.537, 4.511, 7.745], [0.343, 2.123, 15.317], [4.324, 2.341, 12.382], [0.618, 6.121, 13.986], [3.166, 1.264, 8.136], [1.465, 8.93, 7.776], [0.477, 2.454, 11.728], [2.281, 7.223, 12.424], [2.218, 7.992, 5.452], [9.22, 0.918, 13.109], [3.168, 2.477, 13.589], [8.254, 5.712, 6.416], [1.743, 0.974, 10.199], [6.946, 0.243, 7.353], [0.895, 2.407, 10.196], [9.194, 9.456, 21.992], [2.19, 2.958, 20.423], [7.439, 5.362, 22.418], [7.443, 1.548, 20.903], [9.189, 2.96, 20.42], [3.941, 1.548, 20.906], [3.747, 7.4, 16.883], [4.057, 0.909, 18.669], [2.191, 8.206, 20.406], [0.442, 10.6, 22.424], [7.124, 9.285, 15.074], [7.445, 10.604, 22.424], [9.193, 5.679, 20.604], [5.693, 9.457, 21.996], [5.691, 10.933, 20.614], [0.444, 6.794, 20.886], [2.119, 3.759, 13.436], [5.377, 3.354, 17.505], [3.939, 10.604, 22.429], [5.936, 0.825, 16.633], [9.197, 8.206, 20.404], [2.193, 4.212, 22.004], [5.692, 4.215, 22.0], [7.44, 2.918, 22.376], [2.011, 5.025, 18.29], [9.191, 4.212, 22.002], [9.194, 10.933, 20.608], [9.182, 1.367, 17.162], [5.638, 9.916, 18.578], [8.089, 4.561, 14.207], [3.944, 2.916, 22.38], [7.553, 9.186, 18.008], [5.847, 5.134, 18.399], [0.442, 1.547, 20.902], [7.375, 2.38, 17.188], [0.641, 1.295, 18.761], [0.442, 8.158, 22.362], [9.212, 5.581, 18.266], [0.443, 5.356, 22.42], [2.551, 9.83, 14.975], [2.271, 0.739, 16.609], [0.289, 9.315, 18.392], [5.692, 5.68, 20.598], [7.445, 8.164, 22.358], [5.688, 2.959, 20.419], [2.194, 5.676, 20.606], [2.134, 10.004, 18.36], [7.443, 6.797, 20.884], [2.134, 1.167, 13.62], [3.944, 5.361, 22.42], [7.367, 6.471, 18.838], [2.192, 9.455, 21.994], [2.282, 8.816, 16.691], [7.295, 7.602, 16.345], [0.438, 2.913, 22.377], [2.403, 3.173, 17.517], [7.72, 4.108, 18.121], [4.206, 9.075, 12.235], [5.694, 8.209, 20.406], [3.653, 7.918, 14.8], [0.512, 6.268, 18.864], [7.284, 1.086, 18.884], [7.554, 6.246, 14.926], [9.067, 6.898, 16.897], [3.946, 8.163, 22.358], [4.478, 10.447, 14.746], [3.943, 2.088, 16.864], [2.192, 10.931, 20.61], [1.048, 8.9, 14.009], [3.886, 8.806, 18.606], [3.943, 6.795, 20.885], [9.147, 10.344, 18.49], [2.402, 5.962, 16.692], [1.938, 6.275, 10.937], [0.04, 4.024, 17.616], [0.186, 1.935, 13.506], [0.576, 2.316, 17.141], [5.356, 8.912, 16.711], [5.641, 6.378, 16.843], [10.094, 7.686, 12.101], [7.668, 3.146, 15.406], [3.922, 2.671, 14.979], [3.932, 7.57, 13.116]]}, "run_times": ["melt and quench of 2 cells with the learned potential PET-MAD, 64 runs (155 atoms): 1,878 to 4,129 s each on 4 vCPUs (AMD EPYC, Intel Xeon).", "r²SCAN relaxation, 128 runs (155 atoms): 105 to 705 s each on 16 vCPUs (AMD EPYC, Intel Xeon).", "HSE06 single point, 4 runs (155 atoms): 358 to 824 s each on 16 vCPUs (AMD EPYC, Intel Xeon)."]}